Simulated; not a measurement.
{"molecule": "HfCl4(thf)", "what": "The cross section and rate for the ionisation of tetrachloro(tetrahydrofuran)hafnium by electrons, with its polarisability, in the gas", "formula": "C4H8Cl4HfO", "ligands": {"thf": "tetrahydrofuran"}, "about": "Each species is calculated as one molecule in vacuum, in its lowest form found. Molecules are chosen to fill series, and some have never been made.", "series": ["The ions of MCl4(thf), in the gas", "The ions of Hf(thf)X4, in the gas", "The ions of HfCl4L (L neutral), in the gas"], "method": {"structure": "The lowest form found of the neutral, a singlet, from starts that the learned potential OrbMol-v2 proposed. It was relaxed in ωB97X-D3(BJ), in PySCF.", "cross_section": "The binary-encounter-Bethe (BEB) model of Kim and Rudd (Phys. Rev. A 50, 3954), a formula with no fitted constant, on the binding and kinetic energies of Hartree–Fock orbitals from PySCF 2.15.1. Those are in def2-TZVP. The level with the largest share (94%) of the orbital that ωB97X-D3(BJ)'s ion lacks is moved to ωB97M-V's vertical ionisation energy, as is any that lies above that, and the others keep Hartree–Fock's energies, which are often too deep. The rates depend strongly on those levels, so they're rougher than the peak. It's the total over all the ions that a collision gives, but leaves out excitation followed by autoionisation. Orbitals of like energies are listed together. Atoms beyond Ne have that basis uncontracted, and SBKJC core potentials, after Huo and Kim (Chem. Phys. Lett. 319, 576). Ionisation from those cores is left out.", "on_G₀W₀'s_levels": "The same sum, on ωB97X-D3(BJ)'s orbitals in that basis, with their binding energies from PySCF's G₀W₀ (density-fitted, by analytic continuation), and with no level moved. Each estimates a band of the photoelectron spectrum, without spin–orbit coupling, though beyond about 20 eV a real band often breaks up into satellites. Levels that DFT puts deeper than 40 eV only keep DFT's energies, and are marked so. A level's make-up is Löwdin's, in the free atoms' orbitals.", "dipole_and_polarisability": "ωB97M-V without its VV10 term, in PySCF, with all electrons in x2c-TZVPPall and diffuse functions. The polarisability is the electronic part alone, from the dipole in small static fields."}, "checks_against_measurements": ["On 1 measured peak cross section of a transition metal's compound, BEB on Hartree–Fock's levels is off by 0.30 Å² (2.0%), but that is too few to judge. BEB on G₀W₀'s levels is off by 9.7%.", "The rates, and the cross sections away from the peak, aren't checked.", "On 23 measured first photoelectron bands of transition metals' compounds (mostly closed shells), G₀W₀ is off by a mean of 0.25 eV (2.6%) and at most 0.7 eV, which passes the limit of 5% that was set beforehand. Their deeper levels aren't checked.", "On 16 measured polarisabilities (of hydrides, halides, three metallocenes and OsO4), ωB97M-V is off by a mean of 0.31 Å³ (3.6%), which passes the limit of 6% that was set beforehand, as do its trends. It had no case like this one, so this counts as unchecked."], "vertical_ionisation_energy_eV": {"ωB97M-V": 10.82, "PBE0-D3(BJ)": 10.27, "r²SCAN-D4": 9.85, "B2GP-PLYP-D3(BJ)": 10.78}, "Hartree–Fock_orbitals_[binding_eV,kinetic_eV,electrons]": [[11.8, 24.2, 4, "moved to the ionisation energy"], [12.4, 23.1, 2], [12.5, 26.5, 2], [12.8, 29.5, 2], [12.9, 24.1, 2], [13.1, 30.0, 2], [13.3, 22.4, 2], [13.4, 27.7, 2], [13.6, 30.7, 2], [13.9, 26.3, 4], [14.1, 29.5, 2], [14.4, 35.0, 2], [14.6, 24.7, 2], [14.8, 33.4, 2], [15.8, 42.4, 2], [16.7, 38.5, 2], [17.3, 27.1, 2], [17.8, 42.9, 2], [20.1, 34.6, 4], [23.2, 37.4, 2], [23.5, 41.4, 2], [28.3, 38.7, 2], [28.8, 16.4, 6], [29.3, 14.8, 2], [30.2, 40.1, 2], [39.2, 66.8, 2], [46.9, 43.2, 6], [83.7, 33.2, 2], [307.3, 436.0, 8], [561.5, 794.4, 2]], "BEB_cross_section_Å²": {"12 eV": 0.301, "15 eV": 2.61, "20 eV": 8.59, "30 eV": 17.1, "50 eV": 24.4, "70 eV": 26.1, "100 eV": 25.5, "200 eV": 20.3, "500 eV": 11.9, "1000 eV": 7.22}, "its_peak": {"eV": 76, "Å²": 26.2}, "BEB_rate_coefficient_for_Maxwellian_electrons_m³_per_s": {"kT = 2 eV": {"value": 3.6e-16, "with_the_methods'_highest_and_lowest_ionisation_energies": [3.6e-16, 5e-16]}, "kT = 3 eV": {"value": 3.8e-15, "with_the_methods'_highest_and_lowest_ionisation_energies": [3.8e-15, 4.5e-15]}, "kT = 5 eV": {"value": 2.9e-14, "with_the_methods'_highest_and_lowest_ionisation_energies": [2.9e-14, 3.2e-14]}, "kT = 10 eV": {"value": 1.7e-13, "with_the_methods'_highest_and_lowest_ionisation_energies": [1.7e-13, 1.8e-13]}}, "on_G₀W₀'s_levels": {"G₀W₀_levels_[binding_eV,kinetic_eV,electrons,make-up]": [[11.0, 24.8, 4, "98% Cl 3p"], [11.4, 41.1, 2, "50% Cl 3p, 31% O 2p"], [11.6, 23.5, 2, "99% Cl 3p"], [11.7, 34.5, 2, "66% Cl 3p"], [12.0, 24.8, 4, "87% Cl 3p"], [12.4, 24.0, 4, "78% Cl 3p"], [12.5, 27.5, 2, "72% Cl 3p"], [12.9, 26.5, 4, "70% Cl 3p"], [13.2, 28.3, 2, "36% C 2p, 31% H 1s"], [13.4, 35.8, 2, "67% C 2p"], [13.5, 25.9, 2, "69% Cl 3p"], [13.8, 33.5, 2, "64% C 2p, 20% H 1s"], [14.4, 42.8, 2, "38% C 2p, 31% O 2p"], [15.4, 37.2, 2, "47% C 2p, 26% H 1s"], [16.1, 27.8, 2, "65% C 2p, 30% H 1s"], [16.2, 43.7, 2, "39% C 2p, 34% O 2p"], [18.3, 33.1, 4, "48% C 2p, 24% O 2p"], [20.9, 39.7, 2, "30% C 2p, 30% C 2s"], [20.9, 41.3, 2, "32% C 2s, 28% C 2p"], [24.0, 16.0, 4, "90% Cl 3s"], [24.3, 18.5, 2, "81% Cl 3s"], [24.5, 15.1, 2, "84% Cl 3s"], [24.8, 38.8, 2, "47% C 2s"], [26.2, 41.5, 2, "53% C 2s"], [33.3, 66.5, 2, "58% O 2s"], [42.6, 43.1, 6, "98% Hf 5p", "DFT's"], [74.9, 33.7, 2, "98% Hf 5s", "DFT's"], [281.3, 435.5, 8, "99% C 1s", "DFT's"], [525.1, 793.8, 2, "100% O 1s", "DFT's"]], "BEB_cross_section_Å²": {"12 eV": 0.358, "15 eV": 3.99, "20 eV": 10.9, "30 eV": 20.6, "50 eV": 28.3, "70 eV": 29.8, "100 eV": 28.9, "200 eV": 22.7, "500 eV": 13.2, "1000 eV": 7.96}, "its_peak": {"eV": 72, "Å²": 29.9}, "BEB_rate_coefficient_for_Maxwellian_electrons_m³_per_s": {"kT = 2 eV": 5.2e-16, "kT = 3 eV": 5.1e-15, "kT = 5 eV": 3.7e-14, "kT = 10 eV": 2e-13}, "agreement": "Its first level, at 11.02 eV, is 2% above ωB97M-V's vertical ionisation energy without its spin–orbit shift. Its peak is 14% above that on Hartree–Fock's levels, and its rate at kT = 3 eV is 36% above theirs."}, "in_ωB97M-V": {"dipole_moment_D": 7.12, "mean_polarisability_Å³": 21.4}, "atoms_in_ωB97X-D3(BJ)_Å": "Hf 0.000 0.000 0.000; Cl 0.839 -2.002 0.900; Cl 0.804 0.689 -2.113; Cl -2.046 -0.848 -0.754; Cl -0.872 1.625 1.458; C 4.339 1.208 0.691; C 3.659 2.448 0.108; C 2.231 2.301 0.607; O 2.005 0.858 0.676; C 3.268 0.144 0.516; H 4.566 1.355 1.759; H 5.271 0.938 0.175; H 4.113 3.394 0.437; H 3.680 2.417 -0.993; H 2.082 2.702 1.621; H 1.481 2.736 -0.066; H 3.288 -0.658 1.264; H 3.282 -0.296 -0.494", "run_times": ["ωB97X-D3(BJ) relaxations of a neutral species, with its vibrations, and its single points in four functionals and with spin–orbit coupling, and its ions at that structure, its Hartree–Fock orbitals and its dipole in small fields, in PySCF (18 atoms): 1,664 s on 16 vCPUs (AMD EPYC).", "ωB97X-D3(BJ) single points of a neutral and its cation, with the neutral's Hartree–Fock orbitals and G0W0 levels, in PySCF (18 atoms): 228 s on 16 vCPUs (AMD EPYC)."]}